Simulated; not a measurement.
{"formula": "HfFeRuSi", "space_group": "F-43m", "property": "infrared spectrum", "method": {"name": "r²SCAN, from the harmonic vibrations at Γ and the Born charges", "program": "dft", "known_error": "In our tests of r²SCAN on 200 measured infrared and Raman lines of 41 crystals, half of the frequencies were within 1.6% and nine in ten within 7%, soft ones worst, but no intensity was compared with a measurement."}, "notes": ["By symmetry, the optical modes are 3T2, seen in both Raman and infrared spectra.", "Only a few kinds of bond are examined in naming a mode's motion, so it may also stretch others.", "The lines are at their harmonic, transverse frequencies. Stability away from Γ wasn't calculated. Intensities are areas, averaged over directions and for a mole of the formula as it's written. A relative one has the largest as 100. Only the main shares of the kinetic energy are given.", "The values leave out spin–orbit coupling.", "The remaining notes are on the crystal's structure and ground state.", "r²SCAN puts the magnetic metals Cr, Fe and Co too low in energy beside many of their compounds, so one that has been made can seem unstable, most of all where that element is among its competing phases.", "In an intermetallic compound, boride, carbide or silicide of a transition metal, the gap in r²SCAN can be too wide as well as too narrow."], "caution": "Some of these results are doubtful; see the notes after them.", "structure": {"cell": {"a": 6.019}, "sites": [["Hf", "4a", 0, 0, 0], ["Fe", "4c", 0.25, 0.25, 0.25], ["Ru", "4d", 0.75, 0.75, 0.75], ["Si", "4b", 0.5, 0.5, 0.5]], "relaxed_in": "r²SCAN", "starting_structure": "a calculated one from the Open Quantum Materials Database"}, "values": {"infrared_active_lines": 3, "strongest_line_cm-1": 217, "its_intensity_km_per_mol": 2162, "total_intensity_km_per_mol": 4340, "highest_polar_longitudinal_frequency_cm-1": 338, "lines": [{"frequency_cm-1": 217, "symmetry": "T2", "relative_intensity": 100, "raman_active": true, "kinetic_energy": "Hf 47%, Ru 34%, Fe 19%"}, {"frequency_cm-1": 265, "symmetry": "T2", "relative_intensity": 94, "raman_active": true, "kinetic_energy": "Si 73%, Fe 21%", "motion": "stretches Fe–Si"}, {"frequency_cm-1": 272, "symmetry": "T2", "relative_intensity": 7, "raman_active": true, "kinetic_energy": "Fe 44%, Ru 36%, Si 19%", "motion": "stretches Ru–Si"}]}, "ground_state": {"method": "r²SCAN", "program": "dft", "energy_above_hull_meV_per_atom": 198, "magnetic_order": "none"}, "notes_on_the_results": {"notes": ["The second strongest line, at 265 cm⁻¹, is 94% as strong as the strongest, so a small error could make them change places.", "The Born charges, as means over directions and each element's atoms, are 5.47 for Hf, −4.55 for Fe, −5.26 for Ru and 4.34 for Si. A flat surface's strongest phonon polariton, at which the permittivity is −1, lies at 335 cm⁻¹, and most of its motion is that of lines of higher frequency than the one at 217 cm⁻¹."]}, "run_times": {"this_property": ["r²SCAN DFPT Γ-point phonons, permittivity and Born charges with their ground state (4 atoms, 9×9×9 k-mesh, 12×12×12 k-mesh for the density and further k-points of its own for the field's response): 32 s on 4 vCPUs (AMD EPYC)."]}}